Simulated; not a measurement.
{"formula": "Ag2MoO5", "space_group": "C2/c", "property": "band gap and magnetic moments under pressure", "method": {"name": "r²SCAN, from cells of slightly less and more volume with the shape and atoms relaxed, at 0 K", "program": "dft", "known_error": "In our tests of r²SCAN on nine mostly stiff crystals without moments, the gap's dE/d ln V was on average 1.0 eV from the measured one and its dE/dP 7 meV per GPa, though a soft crystal's error per GPa can be many times that, and those tests say nothing of a magnet's slopes."}, "notes": ["The remaining notes are on the crystal's structure and ground state.", "Where the moments lie on non-metals, the gap in r²SCAN can be far narrower than a hybrid functional's.", "r²SCAN can choose the wrong magnetic order, or give one to a crystal that really has none."], "caution": "Some of these results are doubtful; see the notes after them.", "values": {"gap_slope_with_pressure_meV_per_GPa": -11.8, "gap_slope_with_log_volume_eV": 0.56, "least_direct_gap_slope_with_log_volume_eV": 0.19, "log_moment_slope_with_log_volume": -0.45, "hydrostatic_bulk_modulus_GPa": 47.2}, "structure": {"cell": {"a": 14.33, "b": 7.657, "c": 10.264, "beta": 119.39}, "sites": [["Ag", "8f", 0.0379, 0.2105, 0.4875], ["Ag", "8f", 0.1309, 0.0749, 0.8263], ["Mo", "8f", 0.1708, 0.4498, 0.3023], ["O", "8f", 0.0096, 0.0512, 0.8808], ["O", "8f", 0.0712, 0.5677, 0.1496], ["O", "8f", 0.1141, 0.2723, 0.3498], ["O", "8f", 0.2308, 0.1372, 0.7377], ["O", "8f", 0.236, 0.4135, 0.9595]], "relaxed_in": "r²SCAN", "starting_structure": "a calculated one from the Alexandria database"}, "ground_state": {"method": "r²SCAN", "program": "dft", "energy_above_hull_meV_per_atom": 75, "band_gap_eV": 0.17, "magnetic_order": "antiferromagnetic"}, "notes_on_the_results": {"notes": ["With 1% less and more volume (steps of 0.01 in ln V), and the shape and atoms relaxed, in the same magnetic order, the pressure changes by +0.48 and −0.46 GPa, which is a bulk modulus of 47.2 GPa. Each 1% of volume changes a by 0.32%, b by 0.57% and c by −0.04%, and the angles too.", "The r²SCAN gap changes by −7 meV when squeezed and by +5 meV when stretched, so dE/d ln V is 0.56 eV and dE/dP is −11.8 meV per GPa.", "The least direct gap changes by −2 meV when squeezed and by +2 meV when stretched, so its dE/d ln V is 0.19 eV and its dE/dP is −4.0 meV per GPa.", "The integral of the spin density's size, which is 0.12 μB per atom, changes by +0.38% when squeezed and by −0.52% when stretched, so d ln m/d ln V is −0.45.", "Its elastic constants didn't settle whether the structure is mechanically stable, and these results are for it with its symmetry kept.", "A slope of under 1 eV in the volume is within the method's error, so even its sign is unsure.", "The remaining notes are on the crystal's structure and ground state.", "The crystal's relaxation moved far from the starting structure."]}, "run_times": {"this_property": ["r²SCAN relaxation in a fixed cell, 9 runs (32 atoms, 100 k-points, spin-polarised): from 93 s (1 step) to 8.4 min (3 steps) on 16 vCPUs (Intel Xeon), summing to 46 min.", "r²SCAN single point with band energies, 3 runs (32 atoms, 100 k-points, bands at 179 k-points, spin-polarised): 2.3 to 4.9 min each on 16 vCPUs (Intel Xeon), summing to 12 min.", "Together these used 15 vCPU-hours."]}}